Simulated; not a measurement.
{"material": "bilayer Bi₂Se₂S", "family": "van der Waals bilayers", "design": {"layer": "Bi2Se2S"}, "joint": "bilayer Bi₂Se₂S", "method": "Two layers in vacuum, at 0 K, with their atoms and lattice relaxed in r²SCAN+rVV10 (PAW, 500 eV, and 700 eV for the lattice). They are also pressed up to 1.2 Å closer and relaxed again, and the lower minimum is kept. Stiffnesses are those between the layers' centres of mass, with each plane of atoms free to move as a whole, and that for shear is the mean of two directions. The parted layers keep the joint's lattice. Where a crystal has two unlike gaps that alternate, only one is calculated. Band gaps are found on a k-mesh, where any spin–orbit shift is r²SCAN's, and any shift to HSE06 is interpolated from a mesh that may be coarser. Energies and forces have no spin–orbit coupling or dipole correction. No other stacking, magnetic order or charge-density wave is sought.", "check_against_measurements": {"summary": "Against the shear modes of few-layer graphene, hBN and 18 stacks of chalcogenides, measured by Raman scattering or pump and probe, the mean shear stiffness was 38% off in a change between two of them, and it met the check's bar only without Bi₂Te₃ (Zhao et al., 2014), which had been set aside beforehand. It was too low in every case, and by 26 to 62% in the tellurides, among them MnBi₂Te₄ (Bartram et al., 2022), the only magnet or ternary, and one crystal's softer direction was threefold off (Froehlicher et al., 2017). Against breathing modes the normal stiffness was too low in 17 of 20 crystals, and most of its error is from Bi₂Te₃ and MnBi₂Te₄, whose measurements others contradict. The gap was 0.15 Å wider on average than 26 bulk crystals' (Crystallography Open Database), or 0.08 Å without the four whose outermost atoms are pnictogens. The work of separation missed its bar, and at 0.19 J/m² off in a change did no better than predicting none.", "properties": {"shear stiffness": {"bar": "met", "least_change_taken_as_resolved": "40%"}, "normal stiffness": {"bar": "missed, with an error in a change of 76% on all 20 crystals, against a bar of 28%, and 104% for predicting no change", "least_change_taken_as_resolved": "80%"}, "gap between the layers": {"bar": "missed, with an error in a change of 0.33 Å, against a bar of 0.15, and 0.64 for predicting no change", "least_change_taken_as_resolved": "0.35 Å"}}, "failed": {"work of separation": "an error in a change of 0.19 J/m², against a bar of 0.10 and 0.19 for predicting no change"}}, "start": "The layers began as they lie in a library's structure of the crystal, which a learned potential had relaxed. The library doesn't list that structure as measured. Their gap began at 3.38 Å. Once relaxed, they were pressed 1.2 Å closer and relaxed again, which led to the same energy, within 0.002 J/m².", "spins": "The calculation has no spin polarisation.", "k_mesh": [15, 15], "values": {"normal_stiffness_GPa_per_nm": 39.8, "breathing_mode_per_cm": 17.9, "breathing_mode_share_of_rigid_motion": 0.99, "shear_stiffness_GPa_per_nm": 16.6, "shear_modes_per_cm": [11.6, 11.6], "gap_between_outermost_nuclei_angstrom": 2.857, "nearest_atoms": "Se–Se", "nearest_distance_angstrom": 3.71, "work_of_separation_J_per_m2": 0.287, "rigid_pull_angstrom_and_J_per_m2": [[-0.3585, 0.0383], [-0.1785, 0.0082], [0.0015, 0.0], [0.1815, 0.0062], [0.3615, 0.0213], [0.5415, 0.0412], [0.7215, 0.0633], [0.9015, 0.0856], [1.0815, 0.107]], "one_layer_as_it_lies_in_the_joint": {"method": "HSE06 plus r²SCAN's spin–orbit shift", "band_gap_eV": 0.95}, "bilayer": {"method": "HSE06 plus r²SCAN's spin–orbit shift", "band_gap_eV": 0.53}}, "structure_before_relaxing": {"lattice_angstrom": [[4.1666, 0.0, 0.0], [-2.0833, 3.6084, 0.0], [0.0, 0.0, 32.4]], "symbols": ["Bi", "S", "Se", "Bi", "Se", "Bi", "S", "Se", "Bi", "Se"], "positions_angstrom": [[0.0, 0.0, 12.939], [2.083, 1.203, 11.141], [0.0, 2.406, 14.511], [0.0, 2.406, 9.344], [0.0, 0.0, 7.772], [2.083, 1.203, 23.056], [0.0, 2.406, 21.259], [0.0, 0.0, 24.628], [0.0, 0.0, 19.461], [2.083, 1.203, 17.889]], "layer": [0, 0, 0, 0, 0, 1, 1, 1, 1, 1]}, "structure": {"lattice_angstrom": [[4.0897, 0.0, 0.0], [-2.0448, 3.5417, 0.0], [0.0, 0.0, 32.4]], "symbols": ["Bi", "S", "Se", "Bi", "Se", "Bi", "S", "Se", "Bi", "Se"], "positions_angstrom": [[0.0, 0.0, 13.189], [2.045, 1.181, 11.364], [0.0, 2.361, 14.771], [0.0, 2.361, 9.535], [0.0, 0.0, 7.959], [2.045, 1.181, 22.863], [0.0, 2.361, 21.035], [0.0, 0.0, 24.44], [0.0, 0.0, 19.209], [2.045, 1.181, 17.628]], "layer": [0, 0, 0, 0, 0, 1, 1, 1, 1, 1]}, "run_times": ["r²SCAN+rVV10 relaxation of the lattice in the DFT code, 2 runs (10 atoms): 51 to 78 s each on 16 vCPUs (AMD EPYC).", "r²SCAN+rVV10 relaxation (10 atoms): 17 s on 16 vCPUs (Intel Xeon).", "r²SCAN+rVV10 relaxation, 2 runs (5 atoms): 43 s each on 4 vCPUs (AMD EPYC).", "r²SCAN+rVV10 single points, 6 runs (10 atoms): 111 to 434 s each on 16 vCPUs (AMD EPYC).", "r²SCAN+rVV10 band edges, 4 runs (5 to 10 atoms): 6 to 15 s each on 16 vCPUs (AMD EPYC).", "r²SCAN spin–orbit band edges, 2 runs (5 to 10 atoms): 25 to 71 s each on 16 vCPUs (AMD EPYC).", "HSE06 band edges, 2 runs (5 to 10 atoms): 33 to 35 s each on 16 vCPUs (AMD EPYC)."]}